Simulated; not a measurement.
{"formula": "Zr6SnN", "space_group": "R-3", "property": "plasma frequency and Fermi velocity", "method": {"name": "r²SCAN", "program": "The DFT code and BoltzTraP2 26.3.1", "known_error": "In our tests on 28 metals, its plasma frequencies missed the measured ones by 13% in the median and were mostly too high, most of all in the magnets Fe and FeSn, at 1.7 and 2.6 times the measured."}, "notes": ["BoltzTraP2 interpolated the bands from 222 irreducible k-points. The sums over the Fermi surface are at 300 K, without spin–orbit coupling. The plasma frequency is Drude's, unscreened. All electrons are taken to have one mean free path λ, which isn't calculated. Correlations that make electrons heavier are left out."], "values": {"plasma_frequency_eV": 2.28, "rms_fermi_velocity_1e5_m_per_s": 2.97, "resistivity_times_mean_free_path_1e-16_ohm_m2": 29.2, "lowest_plasma_frequency_eV": 2.24, "highest_plasma_frequency_eV": 2.37, "resistivity_times_mean_free_path_along_best_axis_1e-16_ohm_m2": 26.2, "resistivity_times_mean_free_path_along_worst_axis_1e-16_ohm_m2": 30.9}, "structure": {"cell": {"a": 8.636, "c": 7.64}, "sites": [["Zr", "18f", 0.0873, 0.2521, 0.655], ["Sn", "3a", 0, 0, 0], ["N", "3b", 0, 0, 0.5]], "relaxed_in": "r²SCAN", "starting_structure": "a calculated one from the Alexandria database"}, "ground_state": {"method": "r²SCAN", "program": "dft", "energy_above_hull_meV_per_atom": 51, "magnetic_order": "none"}, "notes_on_the_results": {"notes": ["The plasma frequency is 2.24 eV in the ab plane and 2.37 along c, with a root mean square of 2.28. On their own k-mesh, these sums have 0.47 states per eV and atom at the Fermi level.", "The resistivity times λ is 30.9 × 10⁻¹⁶ Ω m² in the ab plane and 26.2 along c, with a harmonic mean of 29.2."]}, "run_times": {"this_property": ["r²SCAN single point with band energies, 3 runs (8 atoms, 7×7×7 k-mesh): from 7 s (bands at 96 k-points) to 15 s (bands at 320 k-points) on 16 vCPUs (AMD EPYC), summing to 31 s.", "BoltzTraP2, band interpolation and Boltzmann transport, 2 runs (8 atoms, 5 bands): 4 s (96 irreducible k-points) and 4 s (222 irreducible k-points) on 4 vCPUs (AMD EPYC).", "Together these used 8.8 vCPU-minutes."]}}